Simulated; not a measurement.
{"material": "amorphous SiO₂/largely crystalline HfO₂ with an oxide layer of 50% Gd and 50% La, at 10.9×10¹⁴ cations/cm²", "family": "thinner and thicker dipole layers between amorphous silica and largely crystalline hafnia", "design": {"dopant": "Gd", "codopant": "La", "share": 50, "cations": 12}, "added_cations_1e14_per_cm2": {"Gd": 5.44, "La": 5.44}, "method": "Learned potentials made this structure. NEP89 quenched the two films, and PET-MAD relaxed them, and then, with every mass set to 25 u, melted the middle of the stack at 5000 K, held it at 3200 K for 4.5 ps, cooled it to 1400 K in 9 ps and then to 100 K, and relaxed it. r²SCAN in VASP at 420 eV (PAW, Γ point, dipole correction) then relaxed it for up to 12 steps, towards 0.12 eV/Å. Atoms tagged 0 stayed where the potentials put them, and those tagged 2 moved as one body. A threshold shift is the vacuum step of a blank, which is the same stack with a layer of HfO₂, less this stack's. The learned potential is poor for open 4f shells, so it melted Y in place of Gd, and only the DFT relaxation tells the two apart. There Gd is trivalent, with its 4f electrons held in the core, so their levels are left out of the gap. Our DFT code has no PAW file of Eu, Gd or Yb with 4f in the core, so VASP calculated these cells. The undoped ones are our DFT code's. The blank's layer has as many cations as this one. What HSE06 adds to the blank is taken from a blank with eight. No cell was tested for whether bonds still join the silica to the hafnia.", "check_against_measurements": "At this dose the method failed its check. With La, Al and Y, mean shifts from the blank were 0.37 V off, where predicting no shift gives 0.29, though the three came out in the measured order. From the stack with no layer, which wasn't the check's zero, they were 0.20 V off. The measured values were interpolated or scaled from other doses, and the other elements and quantities are unchecked at this one. Measured with Gd alone, in other stacks: about −0.35 V from a cap of unknown dose, though +0.11 V without the gate's silicon overlayer (Caraveo-Frescas et al., Applied Physics Letters, 2012). Measured with La alone, in other stacks: −55 mV for each 10¹⁴/cm² (Suarez-Segovia et al., IEEE Electron Device Letters), and −0.35 V from a cap of unknown dose (Sato et al., VLSI Symposium 2008).", "limits": "There is no silicon channel, gate metal or fixed charge, and the layer was put at the interface by hand. The potentials have no explicit long-range electrostatics. PET-MAD's energies favour large dipoles more than r²SCAN's do, so it probably exaggerates differences between layers. The slab's free faces can set its gap. The melt's height is fixed by an assumed volume for each oxide, which the added thickness mostly repeats.", "note": "This is one small glass. Its step scatters from glass to glass by 0.6 to 1.2 V, depending on the layer, so only the mean of many is a prediction. A state's shares are of its weight inside VASP's PAW spheres, and another division would give other shares.", "zero_of_the_shifts": "The blank only adds HfO₂ to HfO₂, which should shift nothing, yet its vacuum step lies 0.41 ± 0.05 V from that of the stack with no layer, for an unknown cause. So the zero of these shifts is unsure by about that much, and those from the blank were mostly more negative than the measured ones.", "threshold_shift_of_all_cells_V": {"mean": -0.717, "standard_error": 0.077, "cells": 127, "mean_from_the_stack_with_no_layer": -0.307}, "r2SCAN": {"vacuum_step_hafnia_less_silica_eV": -0.437, "slab_gap_eV": 3.986, "highest_filled_state_shares": {"O": 0.94, "Si": 0.0, "Hf": 0.05, "La": 0.0, "Gd": 0.0}, "lowest_empty_state_shares": {"O": 0.23, "Si": 0.02, "Hf": 0.08, "La": 0.47, "Gd": 0.19}, "threshold_shift_V": -1.394, "largest_force_left_eV_per_angstrom": 0.327, "dopants": {"Gd": {"effective_coordination_number": 5.49, "oxygen_bond_angstrom": 2.299, "share_of_its_oxygens_on_Si": 0.12, "share_of_its_oxygens_on_Hf": 0.62}, "La": {"effective_coordination_number": 4.91, "oxygen_bond_angstrom": 2.416, "share_of_its_oxygens_on_Si": 0.6, "share_of_its_oxygens_on_Hf": 0.24}}, "Si_O_Si_bridges": 43, "oxygens_on_one_Si": 10, "O_O_bonds": 0}, "structure_from_the_learned_potentials": {"cell_angstrom": [10.5, 10.5, 31.0], "elements": "O Si O Si O O O Si Si Si Si O O O O O O O Si O O O O O O O O Si Si O O O Si Si Si Si O O O O O Si O Si Si O O Si O O O Si Si Si O O Si O O O O O O O O O O Si Si O O Si O O O Hf Hf O O O O Hf Hf O O Hf O O O Hf Hf O Hf O O O O O O Hf Hf Hf O Hf Hf O O O O O O O O O Hf Hf Hf O O O O Hf Hf O O O Hf O O Hf O Hf Hf O Hf O O O O Hf O O O O O La Gd La Gd O O O O O O La La Gd O Gd O O O La Gd O O Gd O O O O La O", "tags": "000111001000100001110011001000101100001100001110000111111100111110111110122111221122221221111121112222111211111111122221222222111121212122122222111111111111111111111111111111", "positions_angstrom": [[5.39, 8.342, 5.846], [2.246, 3.444, 5.93], [2.34, 6.485, 7.914], [3.598, 9.267, 10.625], [9.098, 5.602, 10.488], [6.95, 6.366, 13.281], [1.194, 2.421, 5.212], [0.856, 8.887, 6.428], [7.796, 4.772, 10.061], [4.861, 2.137, 6.544], [2.404, 6.354, 6.284], [0.125, 1.775, 7.537], [9.895, 9.026, 10.25], [1.341, 10.381, 5.99], [5.27, 7.155, 8.161], [6.27, 3.005, 6.556], [5.158, 4.375, 8.404], [3.457, 3.08, 10.272], [2.728, 1.656, 10.625], [4.49, 4.944, 15.188], [3.773, 2.955, 5.637], [7.704, 4.504, 8.44], [9.324, 0.063, 12.828], [2.444, 4.678, 13.621], [3.962, 6.274, 5.916], [1.108, 8.76, 8.025], [2.476, 8.257, 10.061], [6.443, 4.4, 7.409], [5.823, 9.786, 6.459], [7.312, 9.922, 5.87], [7.814, 0.034, 10.57], [1.628, 7.661, 5.69], [3.607, 5.737, 14.099], [6.736, 2.733, 11.539], [0.986, 2.712, 8.517], [5.941, 8.342, 9.017], [6.418, 5.698, 6.417], [5.719, 9.681, 8.088], [3.52, 0.303, 10.134], [3.21, 9.354, 12.24], [4.353, 1.982, 8.095], [0.433, 1.247, 6.034], [5.031, 0.62, 5.986], [8.786, 10.09, 6.423], [2.888, 0.214, 13.246], [5.06, 8.606, 10.385], [4.518, 6.029, 12.706], [1.553, 7.498, 8.927], [9.752, 8.802, 6.16], [9.444, 0.815, 5.571], [1.853, 4.984, 5.594], [0.942, 4.875, 12.973], [0.116, 5.082, 10.245], [6.031, 5.458, 12.358], [2.595, 1.486, 12.232], [10.493, 4.051, 13.962], [7.831, 0.048, 12.21], [5.858, 2.467, 10.222], [0.121, 3.906, 9.164], [8.699, 10.322, 8.039], [7.523, 8.247, 9.297], [6.474, 5.484, 10.757], [6.04, 3.796, 12.631], [0.725, 6.511, 9.844], [1.391, 1.732, 9.748], [2.088, 3.343, 7.528], [0.935, 4.372, 11.438], [8.58, 9.542, 9.505], [4.706, 3.048, 9.243], [8.06, 3.4, 10.921], [6.982, 1.474, 12.5], [5.295, 6.881, 6.559], [7.726, 1.407, 15.342], [7.781, 0.531, 25.784], [7.453, 9.281, 23.971], [7.068, 7.509, 20.326], [2.045, 7.578, 19.832], [8.45, 6.154, 20.757], [10.222, 0.536, 25.733], [4.924, 9.288, 23.774], [5.499, 0.274, 17.807], [2.164, 3.988, 20.193], [1.091, 4.031, 24.259], [2.53, 4.03, 25.786], [4.971, 7.536, 25.733], [8.927, 5.782, 25.359], [6.066, 4.071, 22.113], [7.781, 4.031, 25.788], [2.204, 2.281, 23.972], [10.357, 2.226, 21.675], [10.07, 5.601, 21.724], [5.719, 9.21, 20.026], [0.046, 5.454, 18.095], [6.147, 0.527, 22.117], [2.531, 0.53, 25.786], [9.15, 0.766, 21.131], [5.382, 8.016, 16.1], [0.89, 0.515, 22.238], [7.453, 2.283, 23.972], [3.676, 5.781, 25.36], [3.676, 9.28, 25.359], [6.341, 4.033, 24.261], [6.017, 7.486, 22.095], [4.575, 5.786, 21.556], [10.228, 9.438, 21.584], [2.203, 9.281, 23.971], [3.574, 3.974, 21.749], [3.176, 5.778, 19.987], [6.776, 7.59, 18.301], [1.006, 4.046, 22.092], [3.642, 0.6, 21.476], [6.108, 2.253, 19.977], [8.635, 1.115, 18.415], [0.684, 5.648, 20.07], [4.759, 2.274, 21.58], [1.09, 0.532, 24.26], [8.927, 2.282, 25.361], [10.222, 4.037, 25.73], [10.176, 2.288, 23.775], [0.539, 7.516, 22.005], [7.782, 7.531, 25.785], [1.091, 7.532, 24.258], [8.926, 9.281, 25.36], [2.531, 7.53, 25.784], [10.175, 9.291, 23.774], [10.174, 5.79, 23.774], [4.612, 9.448, 21.737], [3.363, 8.317, 18.468], [9.024, 3.77, 21.604], [5.189, 8.825, 17.941], [2.203, 5.78, 23.971], [4.765, 2.084, 18.125], [6.34, 7.532, 24.26], [6.143, 3.243, 17.318], [6.34, 0.531, 24.259], [8.47, 8.898, 20.658], [7.454, 5.781, 23.973], [10.222, 7.536, 25.73], [0.462, 9.867, 16.768], [3.676, 2.28, 25.361], [4.926, 2.287, 23.777], [4.971, 4.036, 25.732], [4.972, 0.533, 25.732], [4.924, 5.79, 23.776], [0.845, 7.307, 18.156], [5.714, 2.188, 14.846], [1.209, 7.965, 16.078], [5.253, 8.427, 13.889], [8.411, 2.78, 16.946], [0.796, 2.39, 19.922], [5.865, 5.744, 19.992], [3.708, 2.254, 16.449], [0.273, 5.795, 16.12], [10.035, 8.368, 14.621], [1.512, 10.34, 13.979], [6.082, 5.633, 16.937], [0.364, 8.708, 12.317], [7.384, 4.144, 20.296], [0.903, 9.38, 19.977], [7.337, 0.368, 20.058], [7.733, 4.77, 15.776], [1.58, 4.211, 18.048], [4.253, 0.343, 14.079], [1.721, 3.438, 15.864], [9.853, 0.215, 15.076], [6.964, 9.417, 12.926], [2.998, 7.154, 14.574], [0.218, 0.636, 18.503], [10.496, 2.046, 16.424], [0.466, 6.418, 12.884], [8.788, 4.497, 18.416], [3.446, 7.816, 21.432], [9.073, 6.046, 14.439], [3.572, 2.642, 19.596]]}, "structure_after_r2SCAN": {"cell_angstrom": [10.5, 10.5, 31.0], "elements": "O Si O Si O O O Si Si Si Si O O O O O O O Si O O O O O O O O Si Si O O O Si Si Si Si O O O O O Si O Si Si O O Si O O O Si Si Si O O Si O O O O O O O O O O Si Si O O Si O O O Hf Hf O O O O Hf Hf O O Hf O O O Hf Hf O Hf O O O O O O Hf Hf Hf O Hf Hf O O O O O O O O O Hf Hf Hf O O O O Hf Hf O O O Hf O O Hf O Hf Hf O Hf O O O O Hf O O O O O La Gd La Gd O O O O O O La La Gd O Gd O O O La Gd O O Gd O O O O La O", "tags": "000111001000100001110011001000101100001100001110000111111100111110111110122111221122221221111121112222111211111111122221222222111121212122122222111111111111111111111111111111", "positions_angstrom": [[5.39, 8.342, 5.846], [2.246, 3.444, 5.93], [2.34, 6.485, 7.914], [3.606, 9.26, 10.62], [9.109, 5.609, 10.473], [6.946, 6.36, 13.214], [1.194, 2.421, 5.212], [0.856, 8.887, 6.428], [7.811, 4.778, 10.049], [4.861, 2.137, 6.544], [2.404, 6.354, 6.284], [0.125, 1.775, 7.537], [9.905, 8.978, 10.215], [1.341, 10.381, 5.99], [5.27, 7.155, 8.161], [6.27, 3.005, 6.556], [5.158, 4.375, 8.404], [3.482, 3.073, 10.283], [2.744, 1.651, 10.627], [4.496, 4.854, 15.105], [3.773, 2.955, 5.637], [7.704, 4.504, 8.44], [9.348, 0.06, 12.775], [2.411, 4.658, 13.606], [3.962, 6.274, 5.916], [1.108, 8.76, 8.025], [2.502, 8.253, 10.031], [6.443, 4.4, 7.409], [5.823, 9.786, 6.459], [7.312, 9.922, 5.87], [7.829, 0.021, 10.541], [1.628, 7.661, 5.69], [3.611, 5.689, 14.044], [6.761, 2.72, 11.5], [0.986, 2.712, 8.517], [5.941, 8.342, 9.017], [6.418, 5.698, 6.417], [5.719, 9.681, 8.088], [3.526, 0.295, 10.127], [3.206, 9.333, 12.223], [4.353, 1.982, 8.095], [0.433, 1.247, 6.034], [5.031, 0.62, 5.986], [8.786, 10.09, 6.423], [2.91, 0.181, 13.238], [5.071, 8.603, 10.386], [4.5, 5.984, 12.641], [1.553, 7.498, 8.927], [9.752, 8.802, 6.16], [9.444, 0.815, 5.571], [1.853, 4.984, 5.594], [0.906, 4.849, 12.964], [0.128, 5.08, 10.246], [6.02, 5.446, 12.302], [2.608, 1.462, 12.231], [10.432, 4.034, 13.928], [7.849, 0.047, 12.178], [5.887, 2.437, 10.182], [0.121, 3.906, 9.164], [8.699, 10.322, 8.039], [7.525, 8.236, 9.273], [6.475, 5.483, 10.709], [6.039, 3.786, 12.567], [0.738, 6.506, 9.84], [1.411, 1.74, 9.743], [2.088, 3.343, 7.528], [0.943, 4.35, 11.426], [8.59, 9.52, 9.491], [4.72, 3.042, 9.244], [8.083, 3.4, 10.898], [7.003, 1.469, 12.463], [5.295, 6.881, 6.559], [7.726, 1.411, 15.25], [7.845, 0.423, 25.672], [7.516, 9.173, 23.858], [7.162, 7.406, 20.241], [2.167, 7.487, 19.783], [8.528, 6.056, 20.703], [10.285, 0.428, 25.621], [4.988, 9.179, 23.662], [5.613, 0.199, 17.783], [2.266, 3.916, 20.115], [1.154, 3.922, 24.147], [2.594, 3.921, 25.673], [5.035, 7.427, 25.62], [8.99, 5.673, 25.247], [6.142, 3.977, 22.003], [7.844, 3.922, 25.676], [2.267, 2.172, 23.859], [10.46, 2.131, 21.567], [10.154, 5.487, 21.621], [5.817, 9.082, 19.94], [0.175, 5.412, 18.016], [6.234, 0.423, 22.025], [2.594, 0.422, 25.673], [9.399, 0.648, 20.785], [5.453, 7.97, 16.034], [0.953, 0.415, 22.14], [7.517, 2.174, 23.86], [3.739, 5.672, 25.248], [3.74, 9.171, 25.247], [6.404, 3.924, 24.148], [6.109, 7.376, 22.0], [4.687, 5.67, 21.47], [10.337, 9.317, 21.478], [2.266, 9.173, 23.859], [3.656, 3.873, 21.66], [3.286, 5.689, 19.922], [6.88, 7.522, 18.215], [1.086, 3.937, 22.0], [3.746, 0.49, 21.339], [6.146, 2.136, 19.916], [8.617, 1.142, 18.252], [0.786, 5.556, 19.989], [4.82, 2.169, 21.504], [1.153, 0.423, 24.148], [8.99, 2.173, 25.249], [10.285, 3.928, 25.617], [10.239, 2.18, 23.663], [0.639, 7.402, 21.914], [7.845, 7.422, 25.672], [1.154, 7.423, 24.145], [8.99, 9.172, 25.248], [2.594, 7.421, 25.671], [10.238, 9.182, 23.661], [10.238, 5.682, 23.662], [4.713, 9.343, 21.64], [3.494, 8.22, 18.435], [9.122, 3.649, 21.464], [5.286, 8.762, 17.884], [2.267, 5.671, 23.858], [4.88, 2.006, 18.09], [6.404, 7.423, 24.147], [6.225, 3.242, 17.363], [6.403, 0.422, 24.146], [8.553, 8.791, 20.62], [7.517, 5.672, 23.861], [10.285, 7.428, 25.618], [0.418, 9.797, 16.765], [3.739, 2.172, 25.249], [4.989, 2.178, 23.664], [5.034, 3.927, 25.62], [5.035, 0.424, 25.619], [4.988, 5.681, 23.663], [1.0, 7.236, 18.096], [5.724, 2.229, 14.799], [1.268, 7.951, 16.016], [5.264, 8.392, 13.84], [8.501, 2.828, 16.8], [0.902, 2.369, 19.833], [5.955, 5.665, 19.888], [3.839, 2.194, 16.394], [0.294, 5.792, 16.057], [10.024, 8.345, 14.552], [1.547, 10.302, 13.988], [6.052, 5.594, 16.908], [0.359, 8.697, 12.314], [7.473, 4.022, 20.122], [1.02, 9.25, 19.905], [7.414, 0.273, 19.939], [7.656, 4.75, 15.661], [1.712, 4.176, 17.94], [4.293, 0.323, 14.036], [1.826, 3.334, 15.814], [9.812, 0.171, 15.066], [6.976, 9.415, 12.884], [3.045, 7.112, 14.543], [0.214, 0.61, 18.518], [10.582, 2.003, 16.343], [0.443, 6.397, 12.846], [8.91, 4.522, 18.302], [3.545, 7.724, 21.364], [9.06, 6.063, 14.429], [3.646, 2.569, 19.499]]}, "run_times": ["melt and quench of 2 cells with the learned potential PET-MAD, 64 runs (174 atoms): 2,532 to 4,941 s each on 4 vCPUs (AMD EPYC, Intel Xeon).", "r²SCAN relaxation in VASP, 127 runs (174 atoms): 2,236 to 8,205 s each on 16 vCPUs (AMD EPYC, Intel Xeon).", "HSE06 single point in VASP, 4 runs (174 atoms): 1,864 to 2,504 s each on 16 vCPUs (AMD EPYC, Intel Xeon)."]}